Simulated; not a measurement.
{"defect": "Zn in place of Si", "place": "2.0 Å into the Si₀.₇₅Ge₀.₂₅ from interface 1, the (001) interface of Si₀.₇₅Ge₀.₂₅ under Si", "stack": "Si₀.₇₅Ge₀.₂₅ on Si(001)", "series": ["an impurity on one Si site of Si₀.₇₅Ge₀.₂₅ (at atom Si102) in a stack of Si₀.₇₅Ge₀.₂₅ on Si(001), by its element"], "model": "The clean cell has 240 atoms and is 12.2 × 12.2 Å in the plane. It repeats 17 Å of Si₀.₇₅Ge₀.₂₅ and 16 Å of Si, with no vacuum. The cell is a coherent (001) superlattice of 17 Å of Si₀.₇₅Ge₀.₂₅ and 16 Å of Si, with Si's r²SCAN lattice constant in the plane (a = 5.444 Å). The Si₀.₇₅Ge₀.₂₅ is compressed by 0.9%. The alloy is quasi-random, with nearly its mean composition in each plane, and its band edges are those of a small cell that was chosen to match larger random ones'. It was built from the ideal lattices, and r²SCAN relaxed its atoms and, with the alloy ordered, its period.", "method": "Plane-wave PAW DFT in our DFT code, with waves that fade out about a cutoff of 510 eV and end at 561, the one k-point (¼, ¼, ¼) and 0.01 eV of Gaussian smearing. The meta-GGA r²SCAN and the screened hybrid HSE06 each relaxed all the atoms, at a fixed lattice. The learned potential PET-MAD, which knows no charge, relaxed 46 starts near this site and proposed 10 forms. Rough neutral single points, and then the relaxed states' orbitals, suggested which charges could be stable with the Fermi level between about -0.3 and 1.1 eV on HSE06's scale below. No charge past ±4 was tried, nor past ±2 in a cell that differs from the clean one only by an O atom or an added H. r²SCAN relaxed the likeliest forms, and some that were built by rule, with the charge 0, −1 or −2. In each charge that it held, it also relaxed any new form among the lowest two that another learned potential found from those forms and 32 or more distortions. That search had two rounds, whose starts and forms are counted together, repeats included. The second had more and other distortions, and handed up to twice as many forms to r²SCAN. HSE06 relaxed the lowest of them and further starts, with the charge 0, −1 or −2. Each charge's lowest state was then solved again, in every functional, with a free spin and a search for lower electronic states. A charge counts only if it stays at the defect. Its periodic images are removed by this study's own solution of Komsa and Pasquarello's model, with a Gaussian charge and a fitted dipole between layers of calculated permittivity, lined up at the far atoms. As a check, HSE06 relaxed each state again in a cell of twice the area, without that search. A layer's band edges are calculated apart, in the same functional on a k-mesh, and lined up by the potential at its inner atoms. They are the bulk material's, and lack a thin layer's confinement, though a monolayer's are those of the lone sheet. A crystal's have r²SCAN's shift from spin–orbit coupling, which nothing else has, and a glass's lie in the tails of its bands. No energy has vibrations or temperature.", "known_errors": "Against 10 measured levels of dangling bonds at Si and SiC under SiO₂, HSE06 was 0.58 eV off on average (28% of the gap). That failed our check, as it did no better between like cases than predicting no change. On Si its +1/0 levels were on average 0.31 eV too low (28%), and its 0/−1 levels 0.13 eV too high (12%). On SiC those of a C adatom over a second-layer C, which may not be the measured centre, were 2.01 eV too high (62%). Against 46 measured levels of main-group defects in bulk crystals, placed in the middle of such stacks' channels, HSE06 gave a value for 43, and was 0.13 eV off on average (7% of the gap). That missed our marks, but beat predicting no change between like cases. Against 24 measured levels of transition metals placed likewise, HSE06 was 0.18 eV off on average (13% of the gap). That passed our check. Against 7 measured valence offsets of heterojunctions, HSE06 was 0.12 eV off on average (23% of their size). That missed our marks, but beat predicting no change between like cases. HSE06's isotropic hyperfine couplings were a median of 22% from 9 measured ones. That missed our marks, but beat predicting no change between like cases. This stack's HSE06 barrier for holes from Si₀.₇₅Ge₀.₂₅ into Si, as a mean over its interfaces, is 0.04 eV (21%) over the median of 4 laboratories' measurements. A 4×4 k-mesh moved r²SCAN's formation energies of seven defects by up to 0.03 eV (about 1%) in a stack on Si that is 12 Å wide, and a Si vacancy's by 0.18 eV (about 5%) in one of 11 Å. The search for forms had one round unless the method says two, and it can miss a lower one, above all in a glass. After one round, a harder search put some charge over 0.1 eV lower in r²SCAN in 18 of 70 random defects, by 0.55 eV on average (19% of those formation energies) and up to 1.3. After two, a third round did so in 8 of 50 others, by 0.47 eV on average (23% of those formation energies) and up to 1.0. A state with fewer than two unpaired electrons had our DFT code's light search for lower electronic states, and its standard one lowered none of 180 such states. In 139 defects, VASP's r²SCAN levels on the same structures differed by 0.02 eV on average (0.8% of the first layer's HSE06 gap).", "conventions": "Edges, levels and orbitals count from each functional's own valence edge of Si₀.₇₅Ge₀.₂₅, where that layer comes nearest to the defect. A formation energy has the Fermi level there, and exchanges atoms with hcp Zn and Si. A solid element has its r²SCAN structure, a dense k-mesh, and no spin unless it's Cr, Mn, Fe, Co or Ni. A hybrid's energy for a metal is a doubtful zero, as the program often warned there of an unstable state, and its search lowered Co and Ni by 0.1 to 0.3 eV an atom. Atoms keep their numbers in the clean stack. The near atoms' places count from the defect's centre, with z across the layers. Each is at its periodic image nearest that, so a bond may cross the cell's edge. An IAO charge is an atom's charge in our DFT code's intrinsic atomic orbitals. A distortion includes any shift of whole layers against each other, which so small a cell can exaggerate.", "the_site_in_the_clean_stack_in_HSE06": {"atoms": [{"atom": "Si102", "bonds_angstrom": ["Si 2.354", "Si 2.360", "Si 2.360", "Si 2.360"], "bond_angles_degrees": [107.9, 108.9, 109.3, 110.1, 110.3, 110.4], "iao_charge": 0.0}]}, "band_edges_eV": {"HSE06": {"Si₀.₇₅Ge₀.₂₅": {"valence": 0.0, "conduction": 0.91}, "Si": {"valence": -0.26, "conduction": 0.86}}, "HISS": {"Si₀.₇₅Ge₀.₂₅": {"valence": 0.0, "conduction": 1.17}, "Si": {"valence": -0.28, "conduction": 1.12}}, "TASK": {"Si₀.₇₅Ge₀.₂₅": {"valence": 0.0, "conduction": 0.83}, "Si": {"valence": -0.25, "conduction": 0.76}}, "r²SCAN": {"Si₀.₇₅Ge₀.₂₅": {"valence": 0.0, "conduction": 0.57}, "Si": {"valence": -0.24, "conduction": 0.52}}, "G₀W₀ from HSE06, in the bulk crystal, on HSE06's scale, with no like correction to the defect's levels": {"known_error": "G₀W₀'s edges aren't shown to be better than the hybrids'. It has no vertex terms or vibrations, its gap of Si is 1.41 eV, or 26% over the 1.12 measured at room temperature, and a start from r²SCAN made seven crystals' gaps 6 to 15% narrower.", "Si₀.₇₅Ge₀.₂₅": {"valence": -0.55, "conduction": 0.62}, "Si": {"valence": -0.81, "conduction": 0.6}}}, "lowest held charges as the Fermi level rises through the gap of Si₀.₇₅Ge₀.₂₅": {"HSE06": ["0", "−1", "−2"], "HISS": ["0", "−1", "−2"], "TASK": ["−1", "−2"], "r²SCAN": ["−1", "−2"]}, "charge_transition_levels": [{"charges": "0/−1", "eV": {"HSE06": 0.05, "HISS": 0.08}, "against Si₀.₇₅Ge₀.₂₅": {"in the gap": ["HSE06", "HISS"]}, "in_HSE06": {"both_charges_can_be_the_lowest": true, "mass_weighted_distortion_angstrom_root_u": 1.2, "from the edges of Si₀.₇₅Ge₀.₂₅, eV": {"over_valence": 0.05, "under_conduction": 0.86}, "from the edges of Si, eV": {"over_valence": 0.31, "under_conduction": 0.81}, "at the fixed atoms of charge 0": {"vertical_level_eV": 0.1, "relaxation_energy_eV": 0.05}, "eV in a cell of twice the area": 0.03}}, {"charges": "−1/−2", "eV": {"HSE06": 0.4, "HISS": 0.54, "TASK": 0.27, "r²SCAN": 0.24}, "against Si₀.₇₅Ge₀.₂₅": {"in the gap": ["HSE06", "HISS", "TASK", "r²SCAN"]}, "in_HSE06": {"both_charges_can_be_the_lowest": true, "mass_weighted_distortion_angstrom_root_u": 1.6, "from the edges of Si₀.₇₅Ge₀.₂₅, eV": {"over_valence": 0.4, "under_conduction": 0.51}, "from the edges of Si, eV": {"over_valence": 0.66, "under_conduction": 0.47}, "at the fixed atoms of charge −1": {"vertical_level_eV": 0.51, "relaxation_energy_eV": 0.11}, "eV in a cell of twice the area": 0.37}}], "U = E(q+1) + E(q−1) − 2E(q), in eV, by q": {"−1": {"HSE06": 0.35, "HISS": 0.46}}, "charge_states": [{"charge": "0", "formation_energy_eV": {"HSE06": 2.32, "HISS": 2.62}, "in_HSE06": {"net_spin_moment_mu_B": 0, "atoms": [{"atom": "Zn241", "bonds_angstrom": {"Si112": 2.362, "Si117": 2.367, "Si92": 2.42, "Si97": 2.441}, "bond_angles_degrees": [102.2, 106.4, 109.0, 109.6, 114.7, 114.9], "iao_charge": 1.22}], "new_bonds_angstrom": {"Si92–Zn241": 2.42, "Si97–Zn241": 2.44, "Si112–Zn241": 2.36, "Si117–Zn241": 2.37}, "largest_move_of_a_host_atom_angstrom": {"within 5 Å": 0.13, "beyond": 0.06}, "localised_orbitals": [{"eV": 0.11, "spin": "up", "filling": 0.0, "share_on_the_near_atoms": 0.55, "largest_shares": {"Zn241": 0.1, "Si97": 0.09, "Si92": 0.07, "Si117": 0.06}}, {"eV": 0.14, "spin": "down", "filling": 0.0, "share_on_the_near_atoms": 0.56, "largest_shares": {"Si97": 0.11, "Zn241": 0.1, "Si92": 0.1, "Si109": 0.03}}], "included_correction_for_periodic_images_eV": 0.0, "near_atoms_angstrom": {"Zn241": [0.0, 0.0, 0.0], "Si112": [-0.66, 1.81, 1.37], "Si117": [0.71, -1.79, 1.38], "Si92": [-1.78, -0.55, -1.54], "Si97": [1.85, 0.49, -1.51], "Si109": [-3.52, -1.18, -0.07], "Si107": [3.6, 1.17, -0.05], "Si121": [-1.12, -2.41, 2.72], "Si122": [1.2, 2.42, 2.69], "Si110": [-1.26, 3.61, 0.0], "Si82": [1.22, 2.35, -2.78], "Ge106": [1.25, -3.64, -0.04], "Si130": [-2.41, 1.26, 2.78], "Si81": [-1.19, -2.42, -2.84], "Si127": [2.49, -1.24, 2.75], "Si90": [-2.49, 1.22, -2.85], "Si87": [2.48, -1.27, -2.89]}}, "change of HSE06's formation energy in a cell of twice the area, eV": 0.05, "higher_forms_without_the_electronic_search": {"HSE06": [{"eV_higher": -0.02, "net_spin_moment_mu_B": 2, "new_bonds_angstrom": {"Si92–Zn241": 2.45, "Si97–Zn241": 2.39, "Si112–Zn241": 2.37, "Si117–Zn241": 2.47}}]}}, {"charge": "−1", "formation_energy_eV": {"HSE06": 2.37, "HISS": 2.7, "r²SCAN": 1.88}, "in_HSE06": {"net_spin_moment_mu_B": 1, "atoms": [{"atom": "Zn241", "bonds_angstrom": {"Si117": 2.347, "Si112": 2.347, "Si92": 2.406, "Si97": 2.436}, "bond_angles_degrees": [102.7, 107.9, 110.3, 111.0, 112.1, 112.5], "iao_charge": 1.23}], "new_bonds_angstrom": {"Si92–Zn241": 2.41, "Si97–Zn241": 2.44, "Si112–Zn241": 2.35, "Si117–Zn241": 2.35}, "largest_move_of_a_host_atom_angstrom": {"within 5 Å": 0.09, "beyond": 0.04}, "hirshfeld_spins": {"Si97": 0.17, "Si92": 0.13, "Zn241": 0.12, "Si107": 0.04}, "hyperfine_couplings_MHz": [{"atom": "Si97", "isotope": "Si-29", "isotropic": -100.5, "principal_values": [-156.1, -73.6, -71.9]}, {"atom": "Si92", "isotope": "Si-29", "isotropic": -76.9, "principal_values": [-117.5, -57.5, -55.9]}, {"atom": "Si109", "isotope": "Si-29", "isotropic": -17.0, "principal_values": [-27.9, -12.3, -10.8]}, {"atom": "Zn241", "isotope": "Zn-67", "isotropic": -15.1, "principal_values": [-26.8, -23.8, 5.2]}], "localised_orbitals": [{"eV": 0.5, "spin": "down", "filling": 0.0, "share_on_the_near_atoms": 0.62, "largest_shares": {"Si97": 0.16, "Si92": 0.12, "Zn241": 0.11, "Si107": 0.04}}], "included_correction_for_periodic_images_eV": 0.05, "near_atoms_angstrom": {"Zn241": [0.0, 0.0, 0.01], "Si112": [-0.62, 1.83, 1.34], "Si117": [0.67, -1.81, 1.35], "Si92": [-1.77, -0.59, -1.51], "Si97": [1.84, 0.54, -1.49], "Si109": [-3.54, -1.19, -0.08], "Si107": [3.61, 1.18, -0.06], "Si121": [-1.13, -2.43, 2.72], "Si122": [1.2, 2.44, 2.69], "Si110": [-1.24, 3.63, 0.01], "Si130": [-2.38, 1.26, 2.75], "Ge106": [1.24, -3.66, -0.03], "Si82": [1.25, 2.37, -2.79], "Si127": [2.46, -1.25, 2.72], "Si81": [-1.21, -2.43, -2.84], "Si90": [-2.46, 1.19, -2.82], "Si87": [2.46, -1.25, -2.86]}}, "change of HSE06's formation energy in a cell of twice the area, eV": 0.03}, {"charge": "−2", "formation_energy_eV": {"HSE06": 2.76, "HISS": 3.24, "r²SCAN": 2.11}, "in_HSE06": {"net_spin_moment_mu_B": 0, "atoms": [{"atom": "Zn241", "bonds_angstrom": {"Si117": 2.349, "Si92": 2.355, "Si112": 2.355, "Si97": 2.356}, "bond_angles_degrees": [107.3, 108.8, 109.0, 110.4, 110.5, 110.7], "iao_charge": 1.26}], "new_bonds_angstrom": {"Si92–Zn241": 2.36, "Si97–Zn241": 2.36, "Si112–Zn241": 2.36, "Si117–Zn241": 2.35}, "largest_move_of_a_host_atom_angstrom": {"within 5 Å": 0.04, "beyond": 0.03}, "included_correction_for_periodic_images_eV": 0.2, "near_atoms_angstrom": {"Zn241": [0.01, 0.0, -0.07], "Si112": [-0.59, 1.8, 1.32], "Si117": [0.62, -1.79, 1.34], "Si92": [-1.79, -0.62, -1.44], "Si97": [1.85, 0.56, -1.43], "Si109": [-3.6, -1.22, -0.1], "Si130": [-2.37, 1.25, 2.72], "Si122": [1.21, 2.44, 2.68], "Si110": [-1.22, 3.62, 0.0], "Si121": [-1.14, -2.44, 2.72], "Si127": [2.44, -1.24, 2.69], "Ge106": [1.21, -3.66, -0.02], "Si107": [3.66, 1.2, -0.09], "Si82": [1.29, 2.36, -2.78], "Si90": [-2.45, 1.16, -2.79], "Si81": [-1.23, -2.42, -2.83], "Si87": [2.45, -1.2, -2.84]}}, "change of HSE06's formation energy in a cell of twice the area, eV": 0.0}], "charges_tried_and_not_held": {"TASK": {"0": "a hole lay in the stack's own filled states, wholly or in part"}, "r²SCAN": {"0": "a hole lay in the stack's own filled states, wholly or in part"}}, "agreement_of_the_functionals": {"formation_energies_of_one_sign": "3 of 3"}, "run_times": ["r²SCAN relaxation in our DFT code (240 atoms): 38 s on 16 vCPUs (AMD EPYC).", "search of the defect's forms with the learned potential PET-MAD, 2 runs (240 atoms): 226 to 243 s each on 16 vCPUs (AMD EPYC, Intel Xeon).", "r²SCAN single point with a search for lower states in our DFT code (240 atoms): 121 s on 16 vCPUs (AMD EPYC).", "r²SCAN rough single points on the proposed forms in our DFT code, 4 runs (240 atoms): 38 to 144 s each on 16 vCPUs (AMD EPYC 9755).", "r²SCAN relaxation in our DFT code, 13 runs (240 atoms): 11 to 24 s each on one H100.", "relaxations with a learned potential, and not DFT, 4 runs (240 atoms): 5 to 9 s each on one shared H100.", "r²SCAN single point with a search for lower states in our DFT code, 2 runs (240 atoms): 12 to 14 s each on one H100.", "HSE06 relaxation in our DFT code, 2 runs (240 to 480 atoms): 15 to 34 s each on one H200.", "HSE06 single point with a search for lower states in our DFT code (240 atoms): 36 s on one H200.", "HSE06 relaxation in our DFT code, 7 runs (240 to 480 atoms): 15 to 96 s each on one H100.", "HSE06 single point with a search for lower states in our DFT code, 5 runs (240 atoms): 37 to 171 s each on one H100.", "HISS single point with a search for lower states in our DFT code, 3 runs (240 atoms): 76 to 288 s each on one H100.", "HISS single point with a search for lower states in our DFT code (240 atoms): 59 s on one H200.", "TASK single point with a search for lower states in our DFT code, 3 runs (240 atoms): 12 to 17 s each on one H100.", "TASK single point with a search for lower states in our DFT code (240 atoms): 140 s on 16 vCPUs (AMD EPYC)."]}